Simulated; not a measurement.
{"formula": "SrLaPt2Ge4", "space_group": "Amm2", "property": "Bader charges", "method": {"name": "r²SCAN, with Bader's analysis of the density", "program": "our DFT code", "known_error": "In our tests on over 100 crystals, our DFT code's and VASP's mean charges of an element differed by 0.01 e in the median, and by about 0.3 e at most, in perchlorates, where our DFT code's match a calculation with all the electrons."}, "notes": ["Sites are numbered by element in the order of the structure's list, and are given only where an element's atoms differ by 0.05 e or more.", "A Bader charge is not an oxidation state: in a salt it's usually smaller, and in an alloy it also counts how the atoms share the space.", "Our own script averages the atoms' charges, and gives any maximum of the density on a bond between two like atoms of a non-metal or metalloid to those atoms.", "Electrons between the atoms, as in an electride, count as an atom's unless the density has a maximum there.", "The values leave out spin–orbit coupling."], "structure": {"cell": {"a": 4.38, "b": 4.472, "c": 17.514}, "sites": [["Sr", "2a", 0, 0, 0], ["La", "2b", 0.5, 0, 0.2162], ["Pt", "2a", 0, 0, 0.786], ["Pt", "2b", 0.5, 0, 0.4256], ["Ge", "2a", 0, 0, 0.3566], ["Ge", "2a", 0, 0, 0.6458], ["Ge", "2b", 0.5, 0, 0.5682], ["Ge", "2b", 0.5, 0, 0.8571]], "relaxed_in": "r²SCAN", "starting_structure": "a calculated one from the Open Quantum Materials Database"}, "values": {"mean_charges_e": {"Sr": 1.41, "La": 1.59, "Pt": -1.25, "Ge": -0.13}, "charges_of_unlike_sites_e": {"Pt1": -1.28, "Pt2": -1.21, "Ge1": 0.3, "Ge2": -0.54, "Ge3": -0.57, "Ge4": 0.3}, "mean_basin_volumes_Å3": {"Sr": 18.5, "La": 22.5, "Pt": 24.1, "Ge": 20.6}}, "ground_state": {"method": "r²SCAN", "program": "our DFT code", "energy_above_hull_meV_per_atom": 4, "magnetic_order": "none"}, "run_times": {"this_property": ["Our DFT code, r²SCAN single point with Bader charges (8 atoms, 512 k-points): 46 s on 4 vCPUs (AMD EPYC)."]}}